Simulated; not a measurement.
{"material": "amorphous SiO₂/largely crystalline HfO₂ with an oxide layer of 75% Be and 25% Ce", "family": "dipole layers between amorphous silica and largely crystalline hafnia", "design": {"dopant": "Be", "codopant": "Ce", "share": 25}, "added_cations_1e14_per_cm2": {"Be": 5.44, "Ce": 1.81}, "method": "Learned potentials made this structure. NEP89 quenched the two films, and PET-MAD relaxed them, and then, with every mass set to 25 u, melted the middle of the stack at 5000 K, held it at 3200 K for 4.5 ps, cooled it to 1400 K in 9 ps and then to 100 K, and relaxed it. r²SCAN at 500 eV (PAW, Γ point, dipole correction) then relaxed it for up to 12 steps, towards 0.12 eV/Å. Atoms tagged 0 stayed where the potentials put them, and those tagged 2 moved as one body. The undoped stacks' and crystalline oxides' values were calculated beforehand in the DFT code, with the same PAW files. A threshold shift is the vacuum step of a blank, which is the same stack with a layer of HfO₂, less this stack's.", "check_against_measurements": "This method missed its check: for six elements, differences between mean shifts were 0.32 V off, where 0.25 was allowed and predicting no change gives 0.44. That supports a large change's direction, and not its size. The other quantities are unchecked. No measured shift was compared for Be. No measured shift was compared for Ce.", "limits": "There is no silicon channel, gate metal or fixed charge, and the layer was put at the interface by hand. The potentials have no explicit long-range electrostatics. PET-MAD's energies favour large dipoles more than r²SCAN's do, so it probably exaggerates differences between layers. The slab's free faces can set its gap. The melt's height is fixed by an assumed volume for each oxide, which the added thickness mostly repeats.", "note": "This is one small glass. Its step scatters from glass to glass by 0.6 to 1.2 V, depending on the layer, so only the mean of many is a prediction. A state's shares are as the DFT code divides it among the atoms, and another division would give other shares.", "zero_of_the_shifts": "The blank only adds HfO₂ to HfO₂, which should shift nothing, yet its vacuum step lies 0.26 ± 0.05 V from that of the stack with no layer, for an unknown cause. So the zero of these shifts is unsure by about that much, and those from the blank were mostly more negative than the measured ones. This layer's mean shift is negative from the blank and positive from the stack with no layer, so the calculation doesn't show which way it moves a threshold.", "threshold_shift_of_all_cells_V": {"mean": -0.1, "standard_error": 0.067, "cells": 124, "mean_from_the_stack_with_no_layer": 0.153}, "r2SCAN": {"vacuum_step_hafnia_less_silica_eV": -1.742, "slab_gap_eV": 1.732, "highest_filled_state_shares": {"O": 0.94, "Si": 0.02, "Hf": 0.02, "Be": 0.0, "Ce": 0.01}, "lowest_empty_state_shares": {"O": 0.03, "Si": 0.0, "Hf": 0.0, "Be": 0.0, "Ce": 0.97}, "threshold_shift_V": 0.946, "largest_force_left_eV_per_angstrom": 0.093, "dopants": {"Be": {"effective_coordination_number": 3.14, "oxygen_bond_angstrom": 1.574, "share_of_its_oxygens_on_Si": 0.19, "share_of_its_oxygens_on_Hf": 0.81}, "Ce": {"effective_coordination_number": 4.43, "oxygen_bond_angstrom": 2.201, "share_of_its_oxygens_on_Si": 0.38, "share_of_its_oxygens_on_Hf": 0.5}}, "Si_O_Si_bridges": 42, "oxygens_on_one_Si": 12, "O_O_bonds": 0}, "structure_from_the_learned_potentials": {"cell_angstrom": [10.5, 10.5, 28.0], "elements": "O Si O O Si O O O Si O O O Si Si O O Si O O Si Si Si O O O O O O O Si Si O O Si O Si Si O Si O O O O O O O Si O O Si O Si O Si O Si O O O Si O O O Si O O Si Si O O O O O O Hf O O Hf O Hf O Hf O O Hf O O O O O O Hf O O Hf Hf O O Hf O Hf O O O O O O Hf Hf Hf O Hf O Hf Hf O Hf O O O O Hf O O O Hf Hf O O Hf O O O Hf O O Hf O O O Hf O O O O O O Be O O Ce O Be O O Be Ce O Be O Be Be", "tags": "111010011110011110000000011011011100110100001000111110100110100100001011222122221211212122112121111122112111112221121122112212211222121112221221111111111111111111", "positions_angstrom": [[1.409, 8.522, 14.198], [0.017, 6.558, 18.01], [6.002, 6.211, 9.106], [5.727, 4.44, 7.327], [3.852, 7.58, 11.845], [9.86, 3.636, 5.928], [4.069, 10.345, 7.666], [7.932, 7.953, 10.734], [0.957, 2.048, 11.833], [6.824, 3.84, 9.677], [6.655, 10.064, 11.273], [3.89, 1.062, 5.324], [5.192, 7.603, 6.112], [6.254, 1.047, 10.857], [1.146, 4.165, 9.474], [3.214, 5.733, 9.051], [1.602, 5.696, 9.151], [2.062, 2.992, 5.676], [9.553, 6.292, 6.086], [6.739, 4.906, 8.485], [4.602, 10.347, 6.121], [10.162, 10.208, 6.553], [0.714, 2.523, 7.864], [4.682, 3.587, 5.239], [3.867, 2.398, 7.582], [2.273, 1.77, 17.101], [2.506, 1.766, 12.276], [0.279, 1.008, 5.756], [8.875, 2.277, 9.0], [8.573, 8.705, 9.387], [3.622, 2.554, 5.962], [2.436, 6.928, 12.356], [4.047, 3.886, 11.609], [8.121, 9.4, 11.582], [6.201, 0.14, 6.288], [4.479, 6.776, 8.955], [1.927, 6.967, 13.934], [0.536, 1.584, 10.333], [4.22, 1.172, 8.608], [3.37, 1.66, 9.915], [7.399, 4.626, 5.351], [4.439, 8.884, 5.414], [8.222, 4.952, 7.798], [5.248, 6.187, 5.317], [5.729, 1.134, 9.307], [1.017, 6.368, 7.793], [5.783, 4.693, 5.735], [9.318, 7.638, 8.421], [0.692, 5.935, 14.201], [0.253, 4.604, 10.784], [3.888, 9.086, 12.383], [3.77, 2.322, 11.388], [0.159, 1.178, 12.906], [8.778, 4.847, 6.252], [5.099, 1.522, 11.883], [7.301, 9.563, 6.791], [8.658, 9.953, 6.012], [0.771, 3.67, 12.004], [3.244, 6.713, 14.859], [10.303, 7.266, 7.177], [7.582, 1.998, 11.242], [10.142, 0.188, 8.108], [4.367, 7.405, 7.482], [8.166, 3.107, 10.184], [7.586, 9.566, 8.394], [0.325, 8.695, 6.523], [10.347, 1.604, 8.875], [0.586, 2.57, 6.248], [9.162, 4.254, 10.738], [6.732, 8.081, 6.389], [9.217, 9.862, 10.398], [4.158, 7.708, 10.24], [8.79, 9.421, 20.746], [5.29, 6.699, 20.945], [1.791, 8.173, 22.331], [7.181, 6.459, 15.259], [3.532, 1.777, 22.755], [0.037, 0.336, 21.225], [5.283, 4.169, 20.749], [0.037, 5.585, 21.232], [0.675, 6.18, 10.493], [5.292, 8.172, 22.336], [8.937, 2.174, 17.395], [8.579, 10.206, 17.113], [7.038, 0.335, 21.232], [3.563, 8.039, 18.553], [7.036, 1.774, 22.76], [6.794, 1.767, 15.422], [0.04, 9.468, 22.698], [1.788, 6.698, 20.943], [5.352, 4.555, 13.981], [7.094, 1.183, 17.441], [1.787, 1.449, 20.939], [7.096, 7.967, 18.61], [8.784, 2.921, 22.336], [1.97, 9.302, 18.597], [3.548, 0.172, 19.025], [5.485, 8.733, 14.509], [2.172, 3.949, 17.269], [3.227, 2.922, 18.992], [1.784, 2.92, 22.332], [7.043, 9.468, 22.708], [5.246, 7.065, 16.965], [8.498, 9.834, 13.068], [3.54, 7.028, 22.755], [0.522, 2.93, 18.768], [1.473, 9.897, 16.823], [5.328, 3.803, 18.662], [8.882, 9.039, 18.583], [8.868, 3.762, 18.649], [0.037, 1.774, 22.756], [3.538, 5.585, 21.23], [8.789, 6.699, 20.944], [5.339, 3.263, 15.484], [0.296, 1.281, 17.301], [8.787, 1.452, 20.943], [7.236, 6.31, 17.213], [9.159, 7.278, 17.393], [3.542, 9.471, 22.707], [0.041, 7.026, 22.759], [7.046, 5.236, 19.078], [10.02, 4.704, 15.258], [5.295, 9.419, 20.75], [5.288, 1.448, 20.946], [7.079, 2.705, 18.904], [8.791, 8.172, 22.333], [7.037, 5.584, 21.233], [8.812, 4.847, 16.934], [10.204, 5.457, 19.163], [3.537, 0.335, 21.229], [7.028, 4.217, 22.71], [1.794, 9.42, 20.746], [5.642, 10.068, 16.93], [5.284, 2.923, 22.335], [6.963, 10.481, 19.152], [0.12, 0.068, 19.05], [5.415, 9.055, 18.589], [8.779, 4.171, 20.752], [7.042, 7.025, 22.761], [1.785, 4.17, 20.749], [5.283, 6.732, 14.706], [0.03, 4.217, 22.706], [3.533, 4.22, 22.707], [0.63, 3.362, 16.081], [9.026, 3.41, 14.159], [3.506, 3.861, 15.928], [3.777, 5.341, 18.596], [1.801, 2.921, 19.68], [0.44, 7.944, 18.791], [3.975, 0.094, 14.699], [8.725, 1.347, 14.039], [4.934, 6.518, 12.542], [4.062, 6.687, 17.907], [6.063, 4.468, 16.836], [10.361, 0.806, 15.372], [4.534, 9.577, 13.602], [1.742, 10.493, 14.573], [5.037, 2.102, 17.469], [4.736, 4.874, 12.57], [1.064, 5.827, 17.032], [3.555, 1.576, 18.072], [5.093, 9.845, 15.54]]}, "structure_after_r2SCAN": {"cell_angstrom": [10.5, 10.5, 28.0], "elements": "O Si O O Si O O O Si O O O Si Si O O Si O O Si Si Si O O O O O O O Si Si O O Si O Si Si O Si O O O O O O O Si O O Si O Si O Si O Si O O O Si O O O Si O O Si Si O O O O O O Hf O O Hf O Hf O Hf O O Hf O O O O O O Hf O O Hf Hf O O Hf O Hf O O O O O O Hf Hf Hf O Hf O Hf Hf O Hf O O O O Hf O O O Hf Hf O O Hf O O O Hf O O Hf O O O Hf O O O O O O Be O O Ce O Be O O Be Ce O Be O Be Be", "tags": "111010011110011110000000011011011100110100001000111110100110100100001011222122221211212122112121111122112111112221121122112212211222121112221221111111111111111111", "positions_angstrom": [[1.369, 8.333, 14.025], [0.014, 6.228, 17.779], [5.999, 6.207, 9.105], [5.727, 4.44, 7.327], [3.794, 7.508, 11.769], [9.86, 3.636, 5.928], [4.069, 10.345, 7.666], [7.822, 7.914, 10.673], [0.964, 2.0, 11.812], [6.822, 3.835, 9.676], [6.619, 10.068, 11.355], [3.89, 1.062, 5.324], [5.192, 7.603, 6.112], [6.245, 1.04, 10.866], [1.176, 4.147, 9.481], [3.2, 5.753, 9.079], [1.588, 5.694, 9.156], [2.062, 2.992, 5.676], [9.553, 6.292, 6.086], [6.739, 4.906, 8.485], [4.602, 10.347, 6.121], [10.162, 10.208, 6.553], [0.714, 2.523, 7.864], [4.682, 3.587, 5.239], [3.867, 2.398, 7.582], [2.216, 1.425, 16.81], [2.513, 1.743, 12.268], [0.279, 1.008, 5.756], [8.876, 2.269, 9.011], [8.541, 8.677, 9.376], [3.622, 2.554, 5.962], [2.415, 6.758, 12.215], [4.001, 3.864, 11.466], [8.06, 9.303, 11.568], [6.201, 0.14, 6.288], [4.479, 6.776, 8.955], [1.89, 6.784, 13.785], [0.566, 1.553, 10.308], [4.22, 1.172, 8.608], [3.34, 1.584, 9.904], [7.399, 4.626, 5.351], [4.439, 8.884, 5.414], [8.222, 4.952, 7.798], [5.248, 6.187, 5.317], [5.728, 1.136, 9.317], [1.017, 6.368, 7.793], [5.783, 4.693, 5.735], [9.318, 7.638, 8.421], [0.647, 5.763, 14.003], [0.251, 4.572, 10.777], [3.707, 9.004, 12.353], [3.745, 2.296, 11.338], [0.18, 1.052, 12.818], [8.778, 4.847, 6.252], [5.082, 1.532, 11.881], [7.301, 9.563, 6.791], [8.658, 9.953, 6.012], [0.759, 3.615, 11.993], [3.201, 6.531, 14.722], [10.303, 7.266, 7.177], [7.576, 1.974, 11.234], [10.142, 0.188, 8.108], [4.367, 7.405, 7.482], [8.156, 3.096, 10.187], [7.586, 9.566, 8.394], [0.325, 8.695, 6.523], [10.347, 1.604, 8.875], [0.586, 2.57, 6.248], [9.159, 4.231, 10.743], [6.732, 8.081, 6.389], [9.169, 9.805, 10.421], [4.167, 7.752, 10.201], [8.793, 9.054, 20.499], [5.294, 6.331, 20.698], [1.794, 7.805, 22.084], [7.159, 6.25, 15.066], [3.536, 1.409, 22.508], [0.04, -0.031, 20.978], [5.287, 3.802, 20.502], [0.04, 5.218, 20.985], [0.617, 6.156, 10.472], [5.296, 7.804, 22.089], [8.918, 1.864, 17.12], [8.607, 9.899, 16.894], [7.042, -0.033, 20.985], [3.544, 7.704, 18.361], [7.04, 1.407, 22.513], [6.779, 1.48, 15.204], [0.044, 9.1, 22.451], [1.792, 6.33, 20.696], [5.318, 4.418, 13.821], [7.074, 0.863, 17.23], [1.79, 1.081, 20.692], [7.114, 7.624, 18.386], [8.788, 2.554, 22.089], [1.973, 8.96, 18.365], [3.526, -0.142, 18.77], [5.458, 8.562, 14.319], [2.104, 3.59, 16.959], [3.189, 2.596, 18.696], [1.788, 2.553, 22.085], [7.047, 9.1, 22.461], [5.224, 6.794, 16.804], [8.48, 9.619, 13.065], [3.543, 6.661, 22.508], [0.508, 2.591, 18.5], [1.475, 9.557, 16.6], [5.29, 3.463, 18.415], [8.886, 8.703, 18.345], [8.838, 3.437, 18.399], [0.04, 1.406, 22.509], [3.542, 5.218, 20.983], [8.793, 6.331, 20.697], [5.304, 2.987, 15.215], [0.246, 0.908, 17.111], [8.79, 1.084, 20.696], [7.234, 5.99, 16.998], [9.164, 6.948, 17.152], [3.546, 9.103, 22.46], [0.045, 6.658, 22.512], [7.06, 4.88, 18.839], [9.991, 4.483, 15.021], [5.299, 9.051, 20.503], [5.292, 1.08, 20.699], [7.056, 2.366, 18.658], [8.795, 7.804, 22.086], [7.041, 5.216, 20.986], [8.772, 4.523, 16.692], [10.193, 5.11, 18.911], [3.541, -0.033, 20.982], [7.031, 3.849, 22.463], [1.798, 9.052, 20.498], [5.666, 9.757, 16.742], [5.288, 2.555, 22.088], [6.981, 10.123, 18.914], [0.108, -0.291, 18.83], [5.422, 8.684, 18.352], [8.782, 3.803, 20.505], [7.045, 6.657, 22.514], [1.788, 3.802, 20.502], [5.264, 6.558, 14.555], [0.033, 3.849, 22.459], [3.537, 3.852, 22.46], [0.599, 3.086, 15.74], [8.933, 3.24, 13.933], [3.466, 3.521, 15.643], [3.809, 5.034, 18.443], [1.79, 2.604, 19.409], [0.449, 7.595, 18.569], [4.062, 0.023, 14.553], [8.725, 1.149, 13.954], [4.906, 6.445, 12.419], [4.044, 6.364, 17.731], [6.002, 4.177, 16.6], [10.389, 0.49, 15.187], [4.541, 9.481, 13.457], [1.784, 10.295, 14.38], [5.005, 1.786, 17.208], [4.71, 4.81, 12.433], [1.042, 5.491, 16.786], [3.513, 1.246, 17.794], [5.139, 9.697, 15.34]]}, "run_times": ["melt and quench of 2 cells with the learned potential PET-MAD, 64 runs (162 atoms): 1,854 to 4,591 s each on 4 vCPUs (AMD EPYC, Intel Xeon).", "r²SCAN relaxation, 128 runs (162 atoms): 320 to 6,192 s each on 16 vCPUs (AMD EPYC, Intel Xeon).", "HSE06 single point, 4 runs (162 atoms): 455 to 1,738 s each on 16 vCPUs (AMD EPYC, Intel Xeon)."]}